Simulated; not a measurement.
{"series": "ScI3* + Al* → ScI2* + AlI* on Al₃Sc(111)", "what_changes": "the layer that covers the face", "about": "These values are gathered from the members' own records, and the series may have further members that aren't given here. A pair of members is compared in the methods that have both. The methods disagree on it if two put it in opposite orders, each by more than any stated margin, and it's otherwise too close to tell if one is within that margin. Signs are counted likewise. A percentage is null where the mean size is within the margin. Agreement between methods doesn't show that they're right.", "quantities": [{"quantity": "the top above the reactants, in eV", "methods_and_checks": ["Plane-wave PAW DFT. rev-vdW-DF2 made the structures and vibrations, from starts that learned potentials proposed, and r²SCAN+rVV10, optB88-vdW and RPBE are single points on those structures. optB88-vdW is close kin to rev-vdW-DF2, so their agreement shows little. RPBE has no dispersion, so it binds large fragments too weakly, to the slab and to each other. A star marks what is adsorbed. Energies are electronic, with no zero-point energy unless they say so. PET-MAD ran with D3 dispersion. A covered cell keeps its whole layer, and no barrier to getting through that is counted. Against 15 barriers of small molecules on Ru, Rh, Ir and NiAl, derived from measurements (three are those of functionals that match molecular beams, one of them RPBE), the mean absolute error was 0.41 eV (46% of the mean size) in rev-vdW-DF2, 0.50 (55%) in r²SCAN+rVV10, 0.35 (39%) in optB88-vdW and 0.16 (18%) in RPBE. On average rev-vdW-DF2 put the 7 from the gas 0.56 eV (77%) too low, the 5 splittings on the surface 0.29 eV (31%) too low and the 3 recombinations 0.28 eV (22%) too high. In rev-vdW-DF2, 29 differences between them of over 0.2 eV (0.87 on average) were 58% off, and 86% had the right sign. So rev-vdW-DF2 missed our pass mark (0.2 eV and 25%, with differences under 50% off and 85% right in sign). RPBE met it. Trends between faces are barely tested. No measured case had a halogen, a precursor or a large ligand, or was on Mo or a silicide. That check is of clean faces. Among spectators only two values were checked, water's binding among O on Ru and CO's barrier to burning among O on Rh (with 0.44 of a layer, against the measured 0.5), and the mean absolute error was 0.18 eV (20% of the mean size) in rev-vdW-DF2, 0.33 (37%) in r²SCAN+rVV10, 0.18 (21%) in optB88-vdW and 0.27 (30%) in RPBE. These are too few for a pass."], "members": [{"member": "none", "rev-vdW-DF2": 0.92, "r²SCAN+rVV10": 0.88, "optB88-vdW": 0.95, "RPBE": 0.64}, {"member": "Al*, 19 in the cell, or 16.4 a nm²", "note": "Its own record lists doubts.", "r²SCAN+rVV10": 0.54, "RPBE": 0.63}]}]}